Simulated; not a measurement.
{"formula": "K2Ag2HfTe4", "space_group": "C222", "property": "orbital make-up of the electronic states", "method": {"name": "r²SCAN+rVV10, with Löwdin's projections of the states", "program": "our DFT code", "known_error": "In our tests on 61 crystals, our DFT code and VASP agreed within 0.05 eV on a centre and 1 point on a share nine times in ten, but another choice of orbitals often changes a share by 10 to 60% of itself, and typically moves a centre by 0.1 eV, or by 0.3 for an early metal's d and 0.7 for a metal's p."}, "notes": ["Our DFT code projects the states on free atoms' orbitals, made orthogonal by Löwdin's method, and our own script averages over energy, so counts and shares are approximate.", "A shell's centre is the mean energy of the middle 80% of its filled states, over all its element's atoms, and its marks are the means around their 10% and 90% points. Its count includes its share of the bonds, so a formally empty shell has one too.", "Energies are from the valence-band top, and states are counted down to −12 eV, or −17 for K 3p, Hf 5d, Te 5s and Te 5p. A shell may have gaps between its marks, so its centre is a mean and needn't be a level. Weight in a distant band can pull a mark far out, and the centre too.", "The shares of the highest filled and the lowest empty state are means over any states that are degenerate with them. Those within 0.3 eV can differ, since a flatter band nearby can outweigh that state.", "The rest of the states lies in shells that aren't named, such as most elements' outer s, or in no orbital, as between the atoms. Most metals' empty p shells aren't projected on, so their neighbours' counts and shares take in part of that weight.", "These states are calculated without spin–orbit coupling, which would split Hf 5d and Te 5p.", "The remaining notes are on the crystal's structure and ground state.", "r²SCAN+rVV10 puts Cu's and Ag's filled d levels too high, so such a compound's gap is typically 0.6 to 1.1 eV too narrow, and can close."], "values": {"filled_shells": {"K 3p": {"electrons_per_atom": 6.0, "centre_eV": -14.47, "lower_mark_eV": -14.5, "upper_mark_eV": -14.4}, "Ag 4d": {"electrons_per_atom": 9.9, "centre_eV": -4.2, "lower_mark_eV": -4.7, "upper_mark_eV": -2.5}, "Hf 5d": {"electrons_per_atom": 3.0, "centre_eV": -2.34, "lower_mark_eV": null, "upper_mark_eV": -1.0}, "Te 5s": {"electrons_per_atom": 1.8, "centre_eV": -10.85, "lower_mark_eV": -11.2, "upper_mark_eV": -8.4}, "Te 5p": {"electrons_per_atom": 4.7, "centre_eV": -2.24, "lower_mark_eV": -4.4, "upper_mark_eV": -0.7}}, "shares_within_0.3_eV_of_the_valence_band_top_percent": {"Te 5p": 84, "Ag 4d": 10, "Hf 5d": 3, "the rest": 3}, "shares_within_0.3_eV_of_the_conduction_band_bottom_percent": {"Hf 5d": 56, "Te 5p": 15, "Te 5s": 3, "Ag 4d": 2, "the rest": 25}, "shares_of_the_highest_filled_state_percent": {"Te 5p": 90, "Ag 4d": 7, "the rest": 2}, "shares_of_the_lowest_empty_state_percent": {"Hf 5d": 59, "Te 5p": 13, "Ag 4d": 1, "the rest": 27}}, "structure": {"cell": {"a": 6.384, "b": 14.594, "c": 6.373}, "sites": [["K", "4k", 0.25, 0.25, 0.2517], ["Ag", "2a", 0, 0, 0], ["Ag", "2c", 0.5, 0, 0.5], ["Hf", "2b", 0, 0.5, 0], ["Te", "8l", 0.2423, 0.3864, 0.7579]], "relaxed_in": "r²SCAN+rVV10", "starting_structure": "a calculated one, made by putting other elements into a structure from the Materials Project or the Crystallography Open Database and relaxing it with the learned potential PET-OMat"}, "ground_state": {"method": "r²SCAN+rVV10", "program": "our DFT code", "energy_above_hull_meV_per_atom": 16, "magnetic_order": "none"}, "notes_on_the_results": {"notes": ["Part of Hf 5d lies far down, among the s bands, which pull its lower mark down to −7.4 eV, so that isn't given as a value.", "The highest energy at which K 3p holds most of the states is −14.42 eV, and the next band begins 1.85 eV above that."]}, "run_times": {"this_property": ["Our DFT code, r²SCAN+rVV10 single point with density of states (9 atoms, 100 k-points, 900-point k-mesh for the density of states): 29 s on 16 vCPUs (AMD EPYC)."]}}